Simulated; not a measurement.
{"formula": "Pd2HfGa", "space_group": "Fm-3m", "property": "magnetic order and moments", "units": {"net spin moment": "μB per formula unit"}, "notes": ["A ground state's magnetic order is among collinear orders.", "A ground state's net spin moment is of the spins alone.", "A hybrid's magnetic order is among a few collinear orders from r²SCAN's search.", "The starting structure is a calculated one from the Alexandria database, with 4 atoms in the primitive cell.", "Each ground state has the lowest of a few collinear magnetic orders, which needn't be the real crystal's.", "A method without structure_from relaxed the crystal itself. Its time sums all of its runs on this crystal, with any search of magnetic orders. A method with structure_from starts from that ground state, whose runs its time leaves out, and so does one with relaxed_again_from, which then relaxes the crystal by its own method. Runs on elements and free atoms, which many crystals share, are mostly left out too. Machines differ, so like runs' times can differ severalfold. K-points are counted before symmetry."], "calculated": {"the local density approximation": [{"method": "LDA", "program": "our DFT code", "values": {"magnetic order": "none", "net spin moment": 0.0}, "vCPU_hours": 0.059, "longest_run": "Our DFT code, LDA relaxation (4 atoms, 15×15×15 k-mesh, 2 steps): 10 s on 4 vCPUs (Intel Xeon)"}], "GGAs": [{"method": "AM05", "program": "VASP 6.6.1", "values": {"magnetic order": "none", "net spin moment": 0.0}}, {"method": "BLYP", "program": "our DFT code", "values": {"magnetic order": "none", "net spin moment": 0.0}, "vCPU_hours": 0.1, "longest_run": "Our DFT code, BLYP relaxation (4 atoms, 15×15×15 k-mesh, 4 steps): 12 s on 4 vCPUs (Intel Xeon)"}, {"method": "PBE", "program": "VASP 6.6.1", "values": {"magnetic order": "none", "net spin moment": 0.0}}, {"method": "PBE", "program": "our DFT code", "values": {"magnetic order": "none", "net spin moment": 0.0}, "vCPU_hours": 0.057, "longest_run": "Our DFT code, PBE relaxation (4 atoms, 15×15×15 k-mesh, 4 steps): 8 s on 4 vCPUs (Intel Xeon)"}, {"method": "PBEsol", "program": "our DFT code", "values": {"magnetic order": "none", "net spin moment": 0.0}, "vCPU_hours": 0.062, "longest_run": "Our DFT code, PBEsol relaxation (4 atoms, 15×15×15 k-mesh, 3 steps): 11 s on 4 vCPUs (Intel Xeon)"}, {"method": "PBEsol", "program": "VASP 6.6.1", "values": {"magnetic order": "none", "net spin moment": 0.0}}, {"method": "revPBE", "program": "our DFT code", "values": {"magnetic order": "none", "net spin moment": 0.0}, "vCPU_hours": 0.093, "longest_run": "Our DFT code, revPBE relaxation (4 atoms, 15×15×15 k-mesh, 2 steps): 11 s on 4 vCPUs (Intel Xeon)"}, {"method": "RPBE", "program": "our DFT code", "values": {"magnetic order": "none", "net spin moment": 0.0}, "vCPU_hours": 0.089, "longest_run": "Our DFT code, RPBE single point (8 atoms, 256 k-points, spin-polarised, light settings): 11 s on 4 vCPUs (Intel Xeon)"}], "GGAs with dispersion forces": [{"method": "BEEF-vdW", "program": "VASP 6.6.1", "values": {"magnetic order": "none", "net spin moment": 0.0}}, {"method": "optB86b-vdW", "program": "VASP 6.6.1", "values": {"magnetic order": "none", "net spin moment": 0.0}}, {"method": "optB88-vdW", "program": "VASP 6.6.1", "values": {"magnetic order": "none", "net spin moment": 0.0}}, {"method": "PBE+D3", "program": "our DFT code", "values": {"magnetic order": "none", "net spin moment": 0.0}, "vCPU_hours": 0.061, "longest_run": "Our DFT code, PBE+D3 relaxation (4 atoms, 15×15×15 k-mesh, 4 steps): 9 s on 4 vCPUs (Intel Xeon)"}, {"method": "rev-vdW-DF2", "program": "VASP 6.6.1", "values": {"magnetic order": "none", "net spin moment": 0.0}}, {"method": "revPBE+D3", "program": "our DFT code", "values": {"magnetic order": "none", "net spin moment": 0.0}, "vCPU_hours": 0.064, "longest_run": "Our DFT code, revPBE+D3 relaxation (4 atoms, 15×15×15 k-mesh, 3 steps): 10 s on 4 vCPUs (Intel Xeon)"}, {"method": "rVV10", "program": "VASP 6.6.1", "values": {"magnetic order": "none", "net spin moment": 0.0}}, {"method": "vdW-DF-cx", "program": "VASP 6.6.1", "values": {"magnetic order": "none", "net spin moment": 0.0}}, {"method": "vdW-DF2", "program": "VASP 6.6.1", "values": {"magnetic order": "none", "net spin moment": 0.0}}, {"method": "vdW-DF3-opt2", "program": "VASP 6.6.1", "values": {"magnetic order": "none", "net spin moment": 0.0}}], "meta-GGAs": [{"method": "LAK", "program": "VASP 6.6.1", "values": {"magnetic order": "none", "net spin moment": 0.0}}, {"method": "MS2", "program": "VASP 6.6.1", "values": {"magnetic order": "none", "net spin moment": 0.0}}, {"method": "OFR2", "program": "VASP 6.6.1", "values": {"magnetic order": "none", "net spin moment": 0.0}}, {"method": "revTPSS", "program": "VASP 6.6.1", "values": {"magnetic order": "none", "net spin moment": 0.0}}, {"method": "r²SCAN", "program": "our DFT code", "values": {"magnetic order": "none", "net spin moment": 0.0}, "vCPU_hours": 0.086, "longest_run": "Our DFT code, r²SCAN relaxation (4 atoms, 15×15×15 k-mesh, 4 steps): 17 s on 4 vCPUs (Intel Xeon)"}, {"method": "r²SCAN", "program": "VASP 6.6.1", "values": {"magnetic order": "none", "net spin moment": 0.0}}, {"method": "r²SCAN", "program": "ABINIT 10.8.3", "values": {"magnetic order": "none", "net spin moment": 0.0}}, {"method": "r²SCAN+D3", "program": "our DFT code", "values": {"magnetic order": "none", "net spin moment": 0.0}, "vCPU_hours": 0.063, "longest_run": "Our DFT code, r²SCAN+D3 relaxation (4 atoms, 15×15×15 k-mesh, 3 steps): 8 s on 4 vCPUs (Intel Xeon)"}, {"method": "r²SCAN+D4", "program": "our DFT code", "values": {"magnetic order": "none", "net spin moment": 0.0}, "vCPU_hours": 0.071, "longest_run": "Our DFT code, r²SCAN+D4 relaxation (4 atoms, 15×15×15 k-mesh, 4 steps): 15 s on 4 vCPUs (Intel Xeon)"}, {"method": "r²SCAN+rVV10", "program": "our DFT code", "values": {"magnetic order": "none", "net spin moment": 0.0}, "vCPU_hours": 0.1, "longest_run": "Our DFT code, r²SCAN+rVV10 relaxation (4 atoms, 15×15×15 k-mesh, 3 steps): 9 s on 16 vCPUs (Intel Xeon)"}, {"method": "r²SCAN-L", "program": "VASP 6.6.1", "values": {"magnetic order": "none", "net spin moment": 0.0}}, {"method": "SCAN", "program": "VASP 6.6.1", "values": {"magnetic order": "none", "net spin moment": 0.0}}], "hybrid functionals": [{"method": "B3LYP", "program": "our DFT code", "values": {"magnetic order": "none", "net spin moment": 0.0}, "vCPU_hours": 1.6, "longest_run": "Our DFT code, B3LYP relaxation (4 atoms, 7×7×7 k-mesh, 5 steps): 2.4 min on 16 vCPUs (AMD EPYC)"}, {"method": "HSE06", "program": "our DFT code", "values": {"magnetic order": "none", "net spin moment": 0.0}, "vCPU_hours": 1.6, "longest_run": "Our DFT code, HSE06 relaxation (4 atoms, 7×7×7 k-mesh, 4 steps): 2.1 min on 16 vCPUs (AMD EPYC)"}, {"method": "HSE06", "program": "VASP 6.6.1", "qualified_as": {"magnetic order": "with moments that are too faint to trust"}, "values": {"magnetic order": "ferromagnetic", "net spin moment": 0.25}}, {"method": "HSE06+D3", "program": "our DFT code", "values": {"magnetic order": "none", "net spin moment": 0.0}, "vCPU_hours": 1.8, "longest_run": "Our DFT code, HSE06+D3 relaxation (4 atoms, 7×7×7 k-mesh, 5 steps): 3.3 min on 16 vCPUs (Intel Xeon)"}, {"method": "HSEsol", "program": "our DFT code", "values": {"magnetic order": "none", "net spin moment": 0.0}, "vCPU_hours": 2.3, "longest_run": "Our DFT code, HSEsol relaxation (4 atoms, 7×7×7 k-mesh, 5 steps): 3.8 min on 16 vCPUs (Intel Xeon)"}, {"method": "PBE0", "program": "our DFT code", "values": {"magnetic order": "none", "net spin moment": 0.0}, "vCPU_hours": 1.9, "longest_run": "Our DFT code, PBE0 relaxation (4 atoms, 7×7×7 k-mesh, 4 steps): 3.4 min on 16 vCPUs (Intel Xeon)"}, {"method": "r²SCAN0", "program": "our DFT code", "values": {"magnetic order": "none", "net spin moment": 0.0}, "vCPU_hours": 1.4, "longest_run": "Our DFT code, r²SCAN0 single point (4 atoms, 7×7×7 k-mesh, spin-polarised): 1.9 min on 16 vCPUs (AMD EPYC)"}, {"method": "r²SCANh", "program": "our DFT code", "values": {"magnetic order": "none", "net spin moment": 0.0}, "vCPU_hours": 1.5, "longest_run": "Our DFT code, r²SCANh single point (4 atoms, 7×7×7 k-mesh, spin-polarised): 1.9 min on 16 vCPUs (AMD EPYC)"}]}}